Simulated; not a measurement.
{"formula": "NaI", "space_group": "Fm-3m", "property": "the optical frequencies, with the atoms that move in each", "method": {"name": "lattice dynamics at Γ, starting from the crystal as relaxed in PBE0", "program": "our DFT code", "run_in": "PBE0", "as_run": ["Our DFT code calculated the vibrations at Γ by perturbation theory in PBE0, for the relaxed crystal."], "in_general": "The harmonic frequencies at the zone centre of the primitive cell are calculated in the ground state's own method and magnetic order, for a metal or an insulator. They leave out the longitudinal shift, anharmonicity and the rest of the zone, so they can't show that a crystal is stable. Against 15 or more crystals' measurements, r²SCAN's and HSE06's highest frequency was typically 2 or 3% off, more if soft. Our DFT code gives the force constants, or VASP the forces on displaced atoms, from which our own scripts take them. The scripts impose the crystal's symmetry and the acoustic sum rule, and find the modes."}, "notes": ["Our DFT code calculated the vibrations at Γ by perturbation theory in PBE0, for the relaxed crystal."], "structure": {"cell": {"a": 6.488}, "sites": [["Na", "4a", 0, 0, 0], ["I", "4b", 0.5, 0.5, 0.5]], "relaxed_in": "PBE0", "starting_structure": "a measured one from the Crystallography Open Database"}, "values": {"lowest_optical_vibration_at_Γ_in_cm⁻¹": 108, "highest_vibration_at_Γ_without_the_longitudinal_shift_in_cm⁻¹": 108}, "notes_on_the_results": {"notes": ["Optical vibrations at Γ in cm⁻¹: 108 (×3). Its kinetic energy is 85% Na and 15% I. In a polar crystal these are the transverse frequencies.", "Each element's frequency in cm⁻¹, if one of its atoms moved in every primitive cell, all in step, with the other atoms held, as a root mean square over sites and directions: Na 99 and I 42. The root mean square of all the frequencies at Γ, with the three acoustic ones as zero, is 76 cm⁻¹."]}, "run_times": {"this_calculation": ["Our DFT code, PBE0 DFPT Γ-point phonons with their ground state (2 atoms, 5×5×5 k-mesh): 14 s on 16 vCPUs (Intel Xeon)."]}}